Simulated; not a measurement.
{"formula": "Rb3NaMn2Br9", "space_group": "P-3m1", "property": "Bader charges", "method": {"name": "r²SCAN+U+rVV10 (U = 1.7 eV on Mn), with Bader's analysis of the density", "program": "our DFT code", "known_error": "In our tests on over 100 crystals, our DFT code's and VASP's mean charges of an element differed by 0.01 e in the median, and by about 0.3 e at most, in perchlorates, where our DFT code's match a calculation with all the electrons."}, "notes": ["A Bader charge is not an oxidation state: in a salt it's usually smaller, and in an alloy it also counts how the atoms share the space.", "Our own script averages the atoms' charges, and gives any maximum of the density on a bond between two like atoms of a non-metal or metalloid to those atoms.", "Electrons between the atoms, as in an electride, count as an atom's unless the density has a maximum there.", "The remaining notes are on the crystal's structure and ground state.", "r²SCAN+U+rVV10 can choose the wrong magnetic order, or give one to a crystal that really has none."], "caution": "The crystal's structure or ground state is in some doubt; see the notes after the results.", "values": {"mean_charges_e": {"Rb": 0.88, "Na": 0.86, "Mn": 1.4, "Br": -0.7}, "mean_basin_volumes_Å3": {"Rb": 29.8, "Na": 8.5, "Mn": 11.3, "Br": 37.4}}, "structure": {"cell": {"a": 7.528, "c": 9.319}, "sites": [["Rb", "1a", 0, 0, 0], ["Rb", "2d", "1/3", "2/3", 0.341], ["Na", "1b", 0, 0, 0.5], ["Mn", "2d", "1/3", "2/3", 0.8322], ["Br", "3e", 0.5, 0, 0], ["Br", "6i", 0.1709, 0.8291, 0.6806]], "relaxed_in": "r²SCAN+U+rVV10 (U = 1.7 eV on Mn)", "starting_structure": "a calculated one from the Alexandria database"}, "ground_state": {"method": "r²SCAN+U+rVV10", "program": "our DFT code", "energy_above_hull_meV_per_atom": 31, "magnetic_order": "ferromagnetic", "kind_of_order_is_decided_in_this_method": false}, "notes_on_the_results": {"notes": ["The remaining notes are on the crystal's structure and ground state.", "The magnetic order is undecided, since the lowest states are too close to rank with confidence.", "The Mn ions lie on a symmetry axis and, by a rough count from the net moment, may have their d level partly filled, and no run started from a Jahn–Teller distortion that alternates from ion to ion. So r²SCAN+U+rVV10 could have missed a gap that needs such a distortion, or an order of the orbitals or charges.", "The ground state's Fermi level lies about 0.2 eV below a gap of about 3.0 eV, with 1 hole between them for every 15 atoms.", "The crystal comes out as a metal with its U, which suits insulators: a U favours moments, and an order of charges or orbitals that would open a gap can be missed."]}, "run_times": {"this_property": ["Our DFT code, r²SCAN+U+rVV10 single point with Bader charges (15 atoms, 288 k-points, spin-polarised): 62 s on 16 vCPUs (Intel Xeon)."]}}